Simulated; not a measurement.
{"series": "Se in place of Ge at the dislocations of Ge", "what_changes": "the dislocation", "about": "These values are gathered from the members' own records, and the series may have further members that aren't given here. A pair of members is compared in the methods that have both. The methods disagree on it if two put it in opposite orders, each by more than any stated margin, and it's otherwise too close to tell if one is within that margin. Signs are counted likewise. A percentage is null where the mean size is within the margin. Agreement between methods doesn't show that they're right.", "quantities": [{"quantity": "the binding energy at the best place found, with the Fermi level at mid-gap unless a note says otherwise, in eV (positive for attraction)", "methods_and_checks": ["Plane-wave PAW DFT, on periodic arrays of dislocations 1 to 4 nm apart. r²SCAN relaxed the structures, and the other methods are single points. This kind of calculation missed its small check against measurements. In Si, r²SCAN binds neutral O 44% and neutral B 90% more strongly than measured, and neutral Au 53% more weakly, though measurements average over sites. A weaker check of sites, mostly against images of nitride alloys, passed with 9 of 10: in eight cases in GaN, AlN and diamond (four from one experiment) r²SCAN puts the solute on the observed side of the core, as its size alone would, and in GaN it picks the dislocation that gathers more Al, but not the one that gathers more Mg. Binding energies in other hosts, and the charge levels, are unchecked."], "members": [{"member": "30° Shockley partial", "note": "Its charge is 0 at the core and +1 in the perfect crystal. Its record lists doubts.", "r²SCAN": 0.92, "HSE06": 0.98, "dielectric-dependent r²SCAN hybrid": 0.95}, {"member": "90° Shockley partial (double period)", "note": "Its charge is 0 at the core and +1 in the perfect crystal. Its record lists doubts.", "r²SCAN": 1.13, "HSE06": 1.16, "dielectric-dependent r²SCAN hybrid": 1.14}, {"member": "90° Shockley partial (single period)", "note": "Its charge is 0 at the core and +1 in the perfect crystal. Its record lists doubts.", "r²SCAN": 1.57, "HSE06": 1.62, "dielectric-dependent r²SCAN hybrid": 1.59}, {"member": "Lomer edge dislocation", "note": "Its charge is +2 at the core and +2 in the perfect crystal. Its Fermi level is 12% of the way up the gap. In r²SCAN the clean cell would itself take up charge at that Fermi level, so the neutral line isn't the true reference there. Its record lists other doubts.", "r²SCAN": 0.67, "HSE06": 0.73, "dielectric-dependent r²SCAN hybrid": 0.68}, {"member": "perfect screw dislocation (glide set)", "note": "Its charge is 0 at the core and +1 in the perfect crystal. Its Fermi level is 48% of the way up the gap. In r²SCAN the clean cell would itself take up charge at that Fermi level, so the neutral line isn't the true reference there. Its record lists other doubts.", "r²SCAN": 1.32, "HSE06": 1.37, "dielectric-dependent r²SCAN hybrid": 1.33}], "agreement": {"margin": 0.03, "all methods": {"on_each_member's_sign": {"agree": 5, "disagree": 0}, "on_each_pair's_order": {"agree": 10, "disagree": 0}}, "HSE06 against r²SCAN": {"on_each_member's_sign": {"agree": 5, "disagree": 0}, "on_each_pair's_order": {"agree": 10, "disagree": 0}, "mean_difference": 0.05, "mean_absolute_difference_as_percent_of_the_mean_size": 4.5, "mean_absolute_difference_in_changes_between_members_as_percent_of_their_mean_size": 3.2}, "dielectric-dependent r²SCAN hybrid against r²SCAN": {"on_each_member's_sign": {"agree": 5, "disagree": 0}, "on_each_pair's_order": {"agree": 10, "disagree": 0}, "mean_difference": 0.016, "mean_absolute_difference_as_percent_of_the_mean_size": 1.4, "mean_absolute_difference_in_changes_between_members_as_percent_of_their_mean_size": 2.3}}}]}